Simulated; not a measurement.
{"formula": "NiAl", "space_group": "R-3", "property": "orbital make-up of the electronic states", "method": {"name": "r²SCAN, with Löwdin's projections of the states", "program": "our DFT code", "known_error": "In our tests on 61 crystals, our DFT code and VASP agreed within 0.05 eV on a centre and 1 point on a share nine times in ten, but another choice of orbitals often changes a share by 10 to 60% of itself, and typically moves a centre by 0.1 eV, or by 0.3 for an early metal's d and 0.7 for a metal's p."}, "notes": ["Our DFT code projects the states on free atoms' orbitals, made orthogonal by Löwdin's method, and our own script averages over energy, so counts and shares are approximate.", "A shell's centre is the mean energy of the middle 80% of its filled states, over all its element's atoms, and its marks are the means around their 10% and 90% points. Its count includes its share of the bonds, so a formally empty shell has one too.", "Energies are from the Fermi level, and states are counted down to −12 eV, or −17 for Al 3p. A shell may have gaps between its marks, so its centre is a mean and needn't be a level. Weight in a distant band can pull a mark far out, and the centre too.", "Densities of states are of both spins, and are converged to about 5%, except beside narrow peaks and in dips. Those at the Fermi level are averaged over about 0.1 eV, so beside a steep edge they take in its tail.", "The rest of the states lies in shells that aren't named, such as most elements' outer s, or in no orbital, as between the atoms. Most metals' empty p shells aren't projected on, so their neighbours' counts and shares take in part of that weight."], "structure": {"cell": {"a": 14.711, "c": 4.961}, "sites": [["Ni", "3a", 0, 0, 0], ["Ni", "18f", 0.0152, 0.4305, 0.3256], ["Ni", "18f", 0.0663, 0.8871, 0.3389], ["Al", "3b", 0, 0, 0.5], ["Al", "18f", 0.0141, 0.43, 0.8284], ["Al", "18f", 0.0686, 0.8893, 0.8346]], "relaxed_in": "r²SCAN", "starting_structure": "a guess, made by putting other elements into another crystal's structure, and relaxing or resizing it with learned potentials"}, "values": {"filled_shells": {"Ni 3d": {"electrons_per_atom": 8.9, "centre_eV": -2.5, "lower_mark_eV": -4.1, "upper_mark_eV": -1.3}, "Al 3p": {"electrons_per_atom": 2.4, "centre_eV": -4.61, "lower_mark_eV": -8.6, "upper_mark_eV": -1.4}}, "states_at_the_fermi_level_per_eV_per_atom": 0.28, "mean_states_per_eV_per_atom_in_ranges_from_the_fermi_level": {"−1.5 to 0 eV": 0.5, "−0.3 to 0 eV": 0.15, "0 to 0.3 eV": 0.36, "0 to 1.5 eV": 0.26}, "shares_at_the_fermi_level_percent": {"Ni 3d": 56, "Al 3p": 31, "the rest": 13}, "states_at_the_fermi_level_per_eV_per_atom_of_its_element": {"Ni 3d": 0.31, "Al 3p": 0.18}}, "ground_state": {"method": "r²SCAN", "program": "our DFT code", "energy_above_hull_meV_per_atom": 42, "magnetic_order": "none"}, "notes_on_the_results": {"notes": ["Within 1.5 eV of the Fermi level the density of states, per eV and atom and averaged over about 0.1 eV, is highest (1.27) at the lower end of that range. Within 1.5 eV of the Fermi level it is lowest (0.081) at −0.30 eV.", "The remaining notes are on the crystal's structure and ground state.", "The crystal lies 42 meV per atom above another structure of this formula, a measured one (COD 9008802) in space group Pm-3m."]}, "run_times": {"this_property": ["Our DFT code, r²SCAN single point with density of states (26 atoms, 8×8×8 k-mesh, 14×14×14 k-mesh for the density of states): 1.7 min on 16 vCPUs (AMD EPYC)."]}}